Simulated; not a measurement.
{"fragment": "NH2", "formula": "H2N", "covered_by": "F*, 14 in the cell, or 13.6 a nm²", "face": "Ir(111)", "about": "Part of a network of reactions for the thermal atomic layer deposition of Ir on itself. The slab was cut from the crystal at rev-vdW-DF2's lattice (a = 3.859 Å), and is 11.1 Å thick, with its lowest 67% of atoms held. In rev-vdW-DF2's tests of this slab with Cl, CO and an adatom, a finer k-mesh than the energies' moved an energy of adsorption by up to 0.02 eV (1.0%), a wider cell (where the site was the same) by 0.05 eV (2.3%), and more held layers by 0.06 eV (2.9%), where the percentages are of those energies' mean size.", "method": "Plane-wave PAW DFT in our DFT code. rev-vdW-DF2 made the structures and vibrations, from starts that learned potentials proposed, and r²SCAN+rVV10, optB88-vdW and RPBE are single points on those structures. optB88-vdW is close kin to rev-vdW-DF2, so their agreement shows little. RPBE has no dispersion, so it binds large fragments too weakly, to the slab and to each other. A star marks what is adsorbed. Energies are electronic, with no zero-point energy unless they say so. PET-MAD ran with D3 dispersion. The slab is Ir96, with its lowest 64 atoms held, in a cell of 1.03 nm² by 27.5 Å, with a dipole correction. Its k-mesh is 2×2 shifted for structures and 3×3 shifted for energies, which are extrapolated from a Gaussian smearing of 0.2 eV. Each energy had a search for lower electronic states. rev-vdW-DF2's also tested for a magnet, and the other methods have spin only where it found one. In a bond or a structure the slab's atoms are marked (s) and the layer's (l), and z is from the slab's highest atom under the layer alone. Atoms count as bonded within 1.22 times the sum of their covalent radii plus 0.1 Å, and hollows of different stacking aren't told apart. Wavenumbers are with the slab held still, so by the reduced mass the stretch of a bond to one of its atoms is too low, by up to about half where that atom is much the lighter. The layer is held still too, so the stretch of a heavy atom's bond to one of its light atoms can be several times too low. The layer's copies are spectators, and whatever the equation names is added to them. Every structure has that same count, which stay whole on the slab but are arranged anew, and its energy is taken against the layer alone, as its own search arranged it, which needn't be the lowest way. What is added can squeeze the spectators into the rest of a small cell, which can cost more than on a wide face at this coverage. Only a metal atom that is added, bare or in a complex, may bond to spectators, and not if one of its ligands is their like. Any other bond to one counts as another species, and so as another step. Whether such a layer would form, or last at a process's temperature, isn't tested here.", "the_layer_alone_in_rev-vdW-DF2": {"copies_by_their_bonds": {"F to 1 Ir": 14}}, "known_errors": ["Against 9 binding energies of H, O and small molecules on Ru, Rh and Ir, derived from measurements, the mean absolute error was 0.33 eV (29% of the mean size) in rev-vdW-DF2, 0.49 (43%) in r²SCAN+rVV10, 0.33 (29%) in optB88-vdW and 0.29 (25%) in RPBE. In rev-vdW-DF2, all of them were too strong. RPBE's error is mostly that of NH₃ and two alkanes, which it binds too weakly or not at all. In rev-vdW-DF2, 7 differences between them of over 0.2 eV (0.61 on average) were 25% off, and 100% had the right sign. So rev-vdW-DF2 missed our pass mark (0.2 eV and 25%, with differences under 50% off and 85% right in sign). Trends between faces are barely tested. No measured case had a halogen, a precursor or a large ligand, or was on Mo or a compound.", "That check is of clean faces. Among spectators only two values were checked, water's binding among O on Ru and CO's barrier to burning among O on Rh (with 0.44 of a layer, against the measured 0.5), and the mean absolute error was 0.18 eV (20% of the mean size) in rev-vdW-DF2, 0.33 (37%) in r²SCAN+rVV10, 0.18 (21%) in optB88-vdW and 0.27 (30%) in RPBE. These are too few for a pass.", "A lower arrangement may exist. A fragment that is no step's reactant has seldom had such a start.", "Of 161 random states and tops on covered faces, a search twice as long from another seed found one lower by over 0.1 eV for 29 (18%), by 1.12 eV at most, and only a higher one for 25. It found one for 1 of the 2 that had none.", "In 14 random cases with no spin in the narrower cells, VASP's r²SCAN+rVV10 gave the saddles' heights over their two ends within 0.008 eV of this program's on average (1.0% of their mean size), and 0.04 eV at worst."], "search": "The learned potential PET-MAD relaxed 72 starts, and then 32 changes to the lowest. Some were set aside, as it bonded to a spectator (15 starts); a spectator rose out of contact with the slab (3 starts). Another learned potential relaxed the lowest again. DFT relaxed 3 of the proposed structures.", "reaction": "NH3(g) → NH2* + 0.5 H2(g)", "its_energy_eV": {"covered": {"rev-vdW-DF2": -1.25, "r²SCAN+rVV10": -1.4, "optB88-vdW": -1.21, "RPBE": -0.4, "range": "1.00 eV, 94% of their mean size (0.19 eV without RPBE)", "signs": "agree"}, "clean": {"rev-vdW-DF2": -0.5, "r²SCAN+rVV10": -0.61, "optB88-vdW": -0.47, "RPBE": 0.08}}, "rise_from_the_clean_face_eV": {"rev-vdW-DF2": -0.74, "r²SCAN+rVV10": -0.8, "optB88-vdW": -0.74, "RPBE": -0.48, "range": "0.32 eV, 46% of their mean size (0.06 eV without RPBE)", "signs": "agree"}, "in_rev-vdW-DF2": {"bonded": "N to 2 Ir", "bonded_on_the_clean_face": "N to 2 Ir", "bonds_to_the_slab_Å": {"N1–Ir(s)": [2.07, 2.07]}, "own_bonds_Å": {"N1–H2": 1.04, "N1–H3": 1.04}, "bader_charge_e": -0.0, "bader_charges_e": {"N1": -0.98, "H2": 0.49, "H3": 0.49}, "work_function_eV": {"the_layer_alone": 8.56, "with_it": 8.12}, "wavenumbers_cm-1": "324 425 555 885 907 936 1448 3095 3201", "to_the_nearest_spectators_Å": ["H3–F(l) 1.68", "H2–F(l) 1.68", "H3–F(l) 3.06"], "structure_Å": "N1 0.00 0.00 1.63; H2 0.00 0.88 2.18; H3 0.00 -0.87 2.19; Ir(s) 1.30 0.02 0.02; Ir(s) -1.30 0.02 0.02; F(l) 0.01 -2.53 1.89; F(l) 0.00 2.53 1.89; F(l) -2.68 -2.32 1.89"}, "run_times": ["a search for a fragment's layers with the learned potential PET-MAD (118 atoms): 2,085 s on 16 vCPUs (AMD EPYC).", "anneals by molecular dynamics, and relaxations with a learned potential, and not DFT (110 atoms): 94 s on one shared H100.", "relaxations with a learned potential, and not DFT, 2 runs (110 to 113 atoms): 1 s each on one shared H100.", "rev-vdW-DF2 relaxation of a slab in our DFT code, 7 runs (110 to 113 atoms): 66 to 185 s each on 16 vCPUs (AMD EPYC, Intel Xeon).", "rev-vdW-DF2 single point on a slab in our DFT code, with a search for lower electronic states, 3 runs (110 to 113 atoms): 64 to 532 s each on 16 vCPUs (AMD EPYC).", "a search for a fragment's poses with the learned potential PET-MAD (99 atoms): 102 s on 16 vCPUs (AMD EPYC).", "a search for a fragment's poses among spectators with the learned potential PET-MAD (113 atoms): 325 s on 16 vCPUs (Intel Xeon).", "r²SCAN+rVV10 single point on a slab in our DFT code, with a search for lower electronic states, 2 runs (110 to 113 atoms): 253 to 309 s each on 16 vCPUs (AMD EPYC).", "optB88-vdW single point on a slab in our DFT code, with a search for lower electronic states, 2 runs (110 to 113 atoms): 61 to 90 s each on 16 vCPUs (AMD EPYC).", "RPBE single point on a slab in our DFT code, with a search for lower electronic states, 2 runs (110 to 113 atoms): 54 to 70 s each on 16 vCPUs (AMD EPYC).", "rev-vdW-DF2 force constants of an adsorbate by finite differences in our DFT code (113 atoms): 492 s on 16 vCPUs (AMD EPYC)."]}